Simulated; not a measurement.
{"formula": "BaLa2Te4", "space_group": "Pnma", "property": "vacancy", "of": {"defect": "Ba vacancy", "charge": 0}, "method": {"name": "r²SCAN+rVV10 supercell, relaxed in a fixed cell", "program": "dft", "known_error": "In 25 pure metals the vacancy's energy was 0.3 eV from the measured one on average and up to 1.1 eV off, and five vacancies other than O's in compounds with a gap were 0.2 to 1.1 eV too low; no alloy or metallic compound was checked, and of magnetic compounds only two oxides, whose O vacancies were 0.3 and 0.9 eV too high."}, "notes": ["It is in a supercell of 84 atoms that repeats every 13.2 Å.", "In the compound the chemical potential of Ba is at most its element's, and wherever it is lower, the vacancy costs less by as much.", "This functional tends to spread holes that may really be localised, with a distortion and a deep level, and no starting structure was made to localise a single one.", "Only the neutral defect was calculated, though in a crystal with a gap a charged one may cost less.", "The values leave out spin–orbit coupling.", "The remaining notes are on the crystal's structure and ground state.", "Without spin–orbit coupling, a narrow gap in r²SCAN+rVV10 of a compound of Sb, Te, Hg or Tl can be too wide as well as too narrow.", "With spin–orbit coupling a gap in r²SCAN+rVV10 is usually too narrow, so it needn't be nearer the real one than the gap without."], "caution": "Some of these results are doubtful; see the notes after them.", "structure": {"cell": {"a": 13.235, "b": 4.724, "c": 16.796}, "sites": [["Ba", "4c", 0.2355, 0.25, 0.1588], ["La", "4c", 0.3923, 0.25, 0.4013], ["La", "4c", 0.4392, 0.25, 0.894], ["Te", "4c", 0.1558, 0.25, 0.5103], ["Te", "4c", 0.2274, 0.25, 0.8101], ["Te", "4c", 0.4394, 0.25, 0.5879], ["Te", "4c", 0.495, 0.25, 0.2188]], "relaxed_in": "r²SCAN+rVV10", "starting_structure": "a guess, made by putting other elements into another crystal's structure, and relaxing or resizing it with learned potentials"}, "values": {"formation_energy_with_its_atom_put_in_its_element_eV": 6.11, "the_same_with_no_atom_moved_eV": 6.33, "element_as": "bcc Ba (space group Im-3m)", "change_of_net_moment_muB": 0.0}, "ground_state": {"method": "r²SCAN+rVV10", "program": "dft", "energy_above_hull_meV_per_atom": 17, "magnetic_order": "none"}, "notes_on_the_results": {"notes": ["Relaxing moves the nearest atoms: 8 Te by up to 0.11 Å outwards.", "The crystal's gap in r²SCAN+rVV10 is 1.15 eV, and the vacancy leaves 2.0 holes in the valence band or near it. Electrons or holes crowd the band of so small a cell, and an estimate of that, 0.27 eV, has been taken off the energy. Even so, the vacancy's energy can lie 0.5 eV from a lone one's.", "A learned potential (PET-OMat) gave DFT its first guess, and found no other low minimum by pushing the atoms around this vacancy. Four further starting structures for DFT had a new bond between two of the vacancy's anions. Those gave no clearly lower form.", "The remaining notes are on the crystal's structure and ground state.", "The crystal lies 17 meV per atom above another structure of this formula, one built by analogy in space group I-42d.", "The ground state's band edges weren't searched for again with spin–orbit coupling, so its gap with that may be too wide."]}, "run_times": {"this_property": ["The learned potential PET-OMat, relaxations of a supercell with a vacancy (83 atoms, 1 defect position): 42 s on 16 vCPUs (Intel Xeon).", "r²SCAN+rVV10 relaxation in a fixed cell, 6 runs (2 k-points): from 44 s (84 atoms, 4 steps) to 2.0 min (83 atoms, 7 steps) on 16 vCPUs, summing to 8.6 min.", "r²SCAN+rVV10 single point, 13 runs: from 17 s (28 atoms, 24 k-points) to 85 s (83 atoms, 2 k-points, spin-polarised) on 16 vCPUs, summing to 14 min.", "Together these used 6.2 vCPU-hours.", "Its runs, timed or not, include those on the perfect crystal, but not any shared ones behind its element's energy."]}}